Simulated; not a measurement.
{"material": "amorphous Hf₆₇Lu₁₈Ta₉La₆ oxide", "nominal_atomic_percent": {"Hf": 22.91, "La": 2.05, "Lu": 6.15, "O": 65.81, "Ta": 3.08}, "how_its_cells_were_made": "The learned potential PET-MAD-S 1.6 cooled 6 melts of about 100 atoms (starting temperature 4100 to 4500 K) at 91 to 290 K/ps, with its pressure corrected to DFT's, to 45% of their starting temperature, and then to 300 K in a few ps. VASP, in r²SCAN+rVV10 without spin, then relaxed each glass's atoms and volume at 0 K. Springs kept the hot anions from pairing. So fast a quench leaves more disorder than a real glass has, and the composition may really crystallise or unmix.", "cell": "Number 1 of 6. One cell's values scatter about the glass's.", "atoms_in_the_cell": {"Hf": 23, "La": 2, "Lu": 7, "O": 67, "Ta": 3}, "structure": {"method": "A learned potential's quench, last relaxed in r²SCAN+rVV10 by our DFT code.", "cubic_cell_side_angstrom": 11.027, "positions_angstrom": {"Hf": [[9.26, 9.57, 0.95], [5.17, 5.34, 3.14], [5.67, 5.7, 6.93], [3.27, 3.61, 7.34], [5.57, 11.0, 4.45], [0.72, 7.69, 10.56], [1.87, 0.01, 6.08], [3.55, 9.28, 10.39], [3.7, 8.33, 4.97], [8.6, 3.27, 2.61], [3.03, 2.47, 4.31], [5.36, 2.38, 1.94], [7.48, 4.41, 9.91], [10.1, 0.28, 4.31], [8.2, 0.53, 7.56], [8.01, 6.07, 4.39], [3.29, 1.42, 10.35], [2.91, 7.15, 1.81], [3.22, 10.5, 2.53], [3.79, 4.74, 10.52], [7.71, 8.97, 5.52], [6.31, 8.78, 2.15], [7.15, 0.83, 10.85]], "La": [[10.29, 3.24, 6.17], [8.67, 7.31, 8.46]], "Lu": [[2.73, 7.47, 7.77], [0.32, 10.8, 9.47], [1.34, 2.87, 1.6], [6.75, 2.89, 5.58], [0.15, 8.29, 3.63], [9.99, 2.38, 10.58], [5.35, 10.0, 7.79]], "O": [[10.28, 2.58, 1.73], [7.22, 9.91, 3.71], [10.52, 7.75, 1.36], [7.35, 1.91, 1.62], [3.38, 3.09, 0.7], [2.32, 1.32, 2.74], [7.87, 6.45, 10.47], [1.21, 4.0, 7.68], [5.32, 2.02, 4.21], [1.49, 3.71, 3.59], [4.55, 8.33, 8.93], [8.09, 7.88, 1.51], [5.69, 4.33, 10.55], [4.56, 8.47, 1.03], [6.51, 6.99, 3.26], [0.49, 9.89, 5.06], [6.39, 0.62, 6.25], [9.16, 7.82, 4.54], [6.62, 4.07, 2.53], [6.11, 5.08, 5.03], [1.24, 6.39, 2.84], [2.99, 4.45, 5.47], [3.35, 3.08, 9.23], [2.97, 1.93, 6.29], [8.76, 4.33, 0.52], [4.38, 7.05, 6.36], [10.42, 6.12, 10.52], [5.29, 3.69, 7.01], [3.05, 9.39, 6.62], [1.39, 0.35, 7.87], [11.0, 5.33, 5.3], [5.08, 0.37, 2.41], [10.2, 10.09, 2.67], [8.82, 1.78, 4.01], [8.98, 10.61, 5.82], [3.78, 5.49, 8.42], [7.16, 5.5, 8.24], [1.83, 8.94, 9.32], [1.88, 7.19, 5.55], [0.49, 1.45, 5.14], [2.28, 6.25, 10.91], [3.97, 10.93, 9.2], [2.32, 8.81, 3.3], [7.92, 2.45, 9.88], [9.32, 0.37, 0.11], [5.27, 1.52, 0.05], [3.16, 10.87, 0.59], [4.06, 3.68, 3.05], [6.81, 0.11, 8.99], [9.84, 0.94, 8.58], [4.34, 5.76, 1.31], [0.73, 6.72, 8.56], [1.17, 1.32, 10.7], [1.97, 8.65, 0.79], [4.74, 9.23, 3.44], [10.12, 8.97, 10.11], [9.1, 5.51, 2.69], [0.74, 3.86, 10.62], [7.22, 10.02, 0.79], [8.48, 4.14, 4.74], [7.43, 6.98, 6.2], [5.63, 9.24, 5.73], [3.66, 6.58, 3.72], [7.75, 9.25, 7.57], [3.47, 0.08, 4.61], [9.68, 4.34, 8.67], [8.29, 2.4, 6.92]], "Ta": [[1.62, 5.53, 4.54], [9.11, 6.31, 0.94], [0.35, 4.89, 9.12]]}}, "density": {"method": "The volume that VASP's r²SCAN+rVV10 gave after the learned potential's quench.", "known_error": "It was 4% from the measured density (root mean square) in 45 oxide glasses and dense films.", "g_per_cm3": 8.95}, "thermal_conductivity": {"method": "Calculated by the harmonic theory of Allen and Feldman, in r²SCAN+rVV10 without spin, by our plane-wave PAW DFT code. That relaxed the cell's atoms again at its volume, to 0.003 eV/Å, and found its force constants by perturbation theory, at 500 eV and Γ. They were interpolated to 4×4×4 wavevectors, with the long-ranged forces of the Born charges. A mode's diffusivity sums its couplings to the others by the heat flux, and we gave that sum's delta function a Gaussian's standard deviation of 1 meV, which is four spacings of the lower half of the modes. The modes have Bose–Einstein statistics, and the structure is frozen at every temperature. Anharmonicity, the long free paths of sound waves, any electrons' heat and a film's interfaces are left out.", "known_error": "It usually reads low, and it failed its check on films. For about 55 bulk oxide glasses at room temperature, it gave a median 0.8 of the measured value, and 0.65 to 1.1 for eight in ten. About a quarter of those were measured as diffusivities, which we multiplied by our own heat capacities. For 19 oxide and nitride films the median was 0.8 too, but that range was 0.5 to 1.6, and it predicted the changes between one laboratory's films no better than assuming none. In–Zn and In–Ga–Zn oxides read 0.45 to 0.75, and no oxide of Hf or Zr could be checked. Other temperatures are nearly unchecked, and the cold values can be much lower still, as Si₃N₄'s was at 100 K.", "cautions": ["Some of these results are doubtful; see the notes after them."], "at_300_k_w_per_m_k": 0.795, "along_x_y_and_z_at_300_k_w_per_m_k": [0.742, 0.854, 0.789], "by_temperature_w_per_m_k": {"100 K": 0.411, "150 K": 0.556, "200 K": 0.663, "250 K": 0.74, "300 K": 0.795, "400 K": 0.863, "500 K": 0.901, "600 K": 0.924}, "notes_on_the_results": {"cautions": ["In this cell, some interpolated modes away from Γ are imaginary, and are left out."]}}, "dielectric_response": {"method": "Perturbation theory in r²SCAN+rVV10 by our DFT code, on a shifted 2×2×2 mesh, with the ions' part from the harmonic modes at Γ. One soft mode can dominate that part in a cell.", "known_error": "These weren't themselves checked against measurements. In 356 oxide cells both constants were a median 2% above those of a method in VASP, whose static constant erred by about 25% against measured oxides. That one was 1.6 to 1.8 times too high for five of nine films with much La or Zr, and only 0.4 to 0.6 of the four highest measured constants, those of Nb₂O₅, SrTa₂O₆, LaLuO₃ and a bismuth borate.", "electronic_dielectric_constant": 4.2, "static_dielectric_constant": 20.7, "mean_born_charges_e": {"Hf": 4.9, "La": 4.27, "Lu": 3.84, "O": -2.45, "Ta": 5.38}}, "notes_on_the_results": {"remarks": ["1 of the 6 melts showed Bragg peaks at first, and ended amorphous only when cooled again, faster."]}, "run_times": ["r²SCAN+rVV10 relaxation, perturbation theory with a field and Allen–Feldman sums in our DFT code (102 atoms): 947 s on 16 vCPUs (AMD EPYC)."]}